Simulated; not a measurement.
{"formula": "Pd8Al2Bi", "space_group": "Cm", "property": "electric field gradients and quadrupole couplings", "method": {"name": "r²SCAN", "program": "our DFT code", "known_error": "In our tests on 74 crystals, 83 quadrupole couplings of various elements lay typically 10% from the measured ones, and within 25% four times in five, though small ones can be far off."}, "notes": ["The gradients are for atoms at rest. Vzz is the tensor's principal value of largest size. A coupling is the size of eQVzz/h, for the isotope's tabulated quadrupole moment Q (Stone, IAEA, INDC(NDS)-0833, 2021, and for Bi arXiv:2503.19488). A site's number counts its element's sites in the structure's order. The gradients are calculated with harder PAW data than usual, which can change the gradients at elements other than Bi by about a tenth.", "Spin–orbit coupling is left out, which can move the gradients at and beside Bi. In our tests it moved some heavy elements' by next to nothing, and Bi's in Bi₂Se₃ by over half."], "caution": "Some of these results are doubtful; see the notes after them.", "structure": {"cell": {"a": 7.478, "b": 12.9, "c": 4.341, "beta": 123.01}, "sites": [["Pd", "2a", 0, 0, 0], ["Pd", "2a", 0.2678, 0, 0.7339], ["Pd", "4b", 0.1333, 0.3674, 0.0666], ["Pd", "4b", 0.3006, 0.1621, 0.231], ["Pd", "4b", 0.3526, 0.296, 0.7767], ["Al", "4b", 0.0492, 0.1634, 0.4707], ["Bi", "2a", 0.5773, 0, 0.5145]], "relaxed_in": "r²SCAN", "starting_structure": "a calculated one from the Alexandria database"}, "values": {"sites": {"Pd1": {"Vzz_1e21_V_per_m2": -5.13, "asymmetry": 0.34, "isotope": "105Pd", "quadrupole_coupling_size_MHz": 81.9, "highest_NQR_line_MHz": 24.0}, "Pd2": {"Vzz_1e21_V_per_m2": -2.09, "asymmetry": 0.6, "isotope": "105Pd", "quadrupole_coupling_size_MHz": 33.4, "highest_NQR_line_MHz": 9.45}, "Pd3": {"Vzz_1e21_V_per_m2": -2.74, "asymmetry": 0.2, "isotope": "105Pd", "quadrupole_coupling_size_MHz": 43.7, "highest_NQR_line_MHz": 13.0}, "Pd4": {"Vzz_1e21_V_per_m2": 2.75, "asymmetry": 0.65, "isotope": "105Pd", "quadrupole_coupling_size_MHz": 43.9, "highest_NQR_line_MHz": 12.3}, "Pd5": {"Vzz_1e21_V_per_m2": -2.62, "asymmetry": 0.94, "isotope": "105Pd", "quadrupole_coupling_size_MHz": 41.8, "highest_NQR_line_MHz": 11.2}, "Al": {"Vzz_1e21_V_per_m2": 1.59, "asymmetry": 0.7, "isotope": "27Al", "quadrupole_coupling_size_MHz": 5.64, "highest_NQR_line_MHz": 1.57}, "Bi": {"Vzz_1e21_V_per_m2": -7.82, "asymmetry": 0.79, "Vzz_axis": "towards a neighbouring Pd", "isotope": "209Bi", "quadrupole_coupling_size_MHz": 79.8, "highest_NQR_line_MHz": 12.6}}}, "ground_state": {"method": "r²SCAN", "program": "our DFT code", "energy_above_hull_meV_per_atom": 80, "magnetic_order": "none"}, "notes_on_the_results": {"notes": ["At Bi, a coarser mesh of k-points changes the gradient by 8%.", "By Löwdin's projections, Bi's p orbital along the axis of Vzz holds 1.05 electrons, and the two across it 1.02 each on average. These counts move charge from anions to cations, so they compare only between sites with like neighbours, and to about 0.03 electron. In our tests an imbalance of under 0.2 electron followed the gradient poorly.", "The gradient at Pd1, Pd2, Pd3, Pd4 and Pd5 is what is left of large parts that cancel. In our repeats of gradients over 0.3 × 10²¹ V/m² that passed our other checks, our DFT code's and VASP's sizes differed by over a quarter at 3 of 36 sites of Pd and 12 of 55 of Pt.", "At Pd1, Pd2, Pd3, Pd4, Pd5 and Al, a coarser mesh of k-points may change the gradient by up to a quarter, or by 0.04 × 10²¹ V/m² where it is small.", "Where the asymmetry is near 1, Vzz's sign and axis say little."]}, "run_times": {"this_property": ["Our DFT code, r²SCAN single point with electric field gradients, 2 runs (11 atoms, 800 eV cutoff): 69 s (540 k-points) and 1.8 min (1,050 k-points) on 16 vCPUs (AMD EPYC).", "Our DFT code, r²SCAN single point (11 atoms, 540 k-points): 18 s on 16 vCPUs (AMD EPYC).", "Together these used 52 vCPU-minutes."]}}